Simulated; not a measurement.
{"formula": "FrCoTaO2F4", "space_group": "C2", "property": "orbital make-up of the electronic states", "method": {"name": "r²SCAN+U (U = 2.3 eV on Co), with Löwdin's projections of the states", "program": "our DFT code", "known_error": "In our tests on eleven compounds of Cr to Ni, VASP's U, which acts on other orbitals than our DFT code's, gave the d states 1 to 9 points more of the valence edge, in one made the lowest empty state another band's, and moved the d states' centre up by up to 0.4 eV and the anion's p down by up to 0.6 in the five where those were compared, while another choice of orbitals often changes a share by 10 to 60% of itself."}, "notes": ["Our DFT code projects the states on free atoms' orbitals, made orthogonal by Löwdin's method, and our own script averages over energy, so counts and shares are approximate.", "A shell's centre is the mean energy of the middle 80% of its filled states, over all its element's atoms, and its marks are the means around their 10% and 90% points. Its count includes its share of the bonds, so a formally empty shell has one too.", "What a shell has below the lowest energy that is counted, as in the 2s bands of N, O and F, is left out, so its count can be short.", "Energies are from the valence-band top, and states are counted down to −12 eV. A shell may have gaps between its marks, so its centre is a mean and needn't be a level. Weight in a distant band can pull a mark far out, and the centre too.", "The U lowers the filled states of the shell that it acts on and raises the empty ones, so these figures depend on its size.", "The shares of the highest filled and the lowest empty state are means over any states that are degenerate with them. Those within 0.3 eV can differ, since a flatter band nearby can outweigh that state.", "The rest of the states lies in shells that aren't named, such as most elements' outer s, or in no orbital, as between the atoms. Most metals' empty p shells aren't projected on, so their neighbours' counts and shares take in part of that weight.", "These states are calculated without spin–orbit coupling, which would split Ta 5d.", "The remaining notes are on the crystal's structure and ground state.", "Nearly all the compounds of Fr from which the hull is built are copies of like elements' compounds, so a missing competing phase is likelier than usual.", "In our tests on five chlorides and bromides, the gap in r²SCAN with a U was up to 1.5 eV too narrow. We have tested no fluoride, whose gap may be several eV too narrow.", "r²SCAN+U can choose the wrong magnetic order, or give one to a crystal that really has none."], "caution": "The crystal's structure or ground state is in some doubt; see the notes after the results.", "values": {"filled_shells": {"Co 3d": {"electrons_per_atom": 7.1, "centre_eV": -2.19, "lower_mark_eV": -5.3, "upper_mark_eV": -0.1}, "Ta 5d": {"electrons_per_atom": 2.3, "centre_eV": -4.61, "lower_mark_eV": -6.5, "upper_mark_eV": -2.0}, "O 2p": {"electrons_per_atom": 4.9, "centre_eV": -2.77, "lower_mark_eV": -5.4, "upper_mark_eV": -1.4}, "F 2p": {"electrons_per_atom": 5.7, "centre_eV": -4.39, "lower_mark_eV": -6.3, "upper_mark_eV": -2.4}}, "shares_within_0.3_eV_of_the_valence_band_top_percent": {"Co 3d": 81, "F 2p": 11, "O 2p": 6, "Ta 5d": 1, "the rest": 1}, "shares_within_0.3_eV_of_the_conduction_band_bottom_percent": {"Co 3d": 54, "Ta 5d": 37, "F 2p": 4, "O 2p": 4, "the rest": 2}, "shares_of_the_highest_filled_state_percent": {"Co 3d": 79, "F 2p": 14, "O 2p": 5, "Ta 5d": 1, "the rest": 1}, "shares_of_the_lowest_empty_state_percent": {"Ta 5d": 79, "F 2p": 7, "O 2p": 6, "Co 3d": 6, "the rest": 2}}, "structure": {"cell": {"a": 10.497, "b": 10.764, "c": 7.429, "beta": 134.69}, "sites": [["Fr", "2a", 0, 0, 0], ["Fr", "2b", 0, 0.247, 0.5], ["Co", "4c", 0.2486, 0.3831, 0.2509], ["Ta", "4c", 0.016, 0.6241, 0.2593], ["O", "2a", 0, 0.6913, 0], ["O", "2b", 0, 0.5943, 0.5], ["O", "4c", 0.1755, 0.5039, 0.3684], ["F", "2a", 0, 0.3083, 0], ["F", "2b", 0, 0.9501, 0.5], ["F", "4c", 0.1804, 0.7633, 0.8817], ["F", "4c", 0.1965, 0.7543, 0.4897], ["F", "4c", 0.1989, 0.5192, 0.9958]], "relaxed_in": "r²SCAN+U (U = 2.3 eV on Co)", "starting_structure": "a guess, made by putting other elements into another crystal's structure, with its cell estimated from like compounds, by learned potentials and a fit to DFT's volumes"}, "ground_state": {"method": "r²SCAN+U", "program": "our DFT code", "energy_above_hull_meV_per_atom": 0, "magnetic_order": "antiferromagnetic"}, "notes_on_the_results": {"notes": ["The remaining notes are on the crystal's structure and ground state.", "The electrons with a U may settle in several states, and this is the lowest that a search found in this cell."]}, "run_times": {"this_property": ["Our DFT code, r²SCAN+U single point with density of states (36 atoms, 48 k-points, 384-point k-mesh for the density of states, spin-polarised): 4.7 min on 16 vCPUs (AMD EPYC)."]}}